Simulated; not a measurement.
{"fragment": "Ni(CO)", "formula": "NiCO", "covered_by": "Si*, 16 in the cell, or 15.3 a nm²", "face": "δ-Ni₂Si(100)", "about": "Part of a network of reactions for the thermal atomic layer deposition of Ni2Si on itself. The slab was cut from the crystal at rev-vdW-DF2's lattice (a = 5.016, b = 3.715, c = 7.040 Å), and is 6.9 Å thick, with its lowest 44% of atoms held and Ni outermost. In rev-vdW-DF2 it had the lowest surface energy, by only 1 to 3%, of 57 endings of 9 low-index faces that aren't polar, each in its smallest cell, at chemical potentials midway between those of the film's equilibria with its two neighbouring solids. In rev-vdW-DF2's tests of this slab with Cl, CO and an adatom, a finer k-mesh than the energies' moved an energy of adsorption by up to 0.007 eV (0.5%), a wider cell (where the site was the same) by 0.009 eV (0.7%), and more held layers by 0.07 eV (5.0%), where the percentages are of those energies' mean size. The film is taken to be this form of the crystal, though it may grow in another, or be amorphous.", "method": "Plane-wave PAW DFT in our DFT code. rev-vdW-DF2 made the structures and vibrations, from starts that learned potentials proposed, and r²SCAN+rVV10, optB88-vdW and RPBE are single points on those structures. optB88-vdW is close kin to rev-vdW-DF2, so their agreement shows little. RPBE has no dispersion, so it binds large fragments too weakly, to the slab and to each other. A star marks what is adsorbed. Energies are electronic, with no zero-point energy unless they say so. PET-MAD ran with D3 dispersion. The slab is Ni48Si24, with its lowest 32 atoms held, in a cell of 1.05 nm² by 25 Å, with a dipole correction. Its k-mesh is 2×2 shifted for structures and 3×3 for energies, which are extrapolated from a Gaussian smearing of 0.2 eV. Each energy had a search for lower electronic states. rev-vdW-DF2's also tested for a magnet, and the other methods have spin only where it found one. In a bond or a structure the slab's atoms are marked (s) and the layer's (l), and z is from the slab's highest atom under the layer alone. Atoms count as bonded within 1.22 times the sum of their covalent radii plus 0.1 Å, and hollows of different stacking aren't told apart. Wavenumbers are with the slab held still, so by the reduced mass the stretch of a bond to one of its atoms is too low, by up to about half where that atom is much the lighter. The layer is held still too, so the stretch of a heavy atom's bond to one of its light atoms can be several times too low. The layer serves as the surface. Its atoms stay near their places in the lowest arrangement found in which all touch the slab, and none of the slab's moves by over about 1.8 Å. Each energy is taken against that layer alone. Whatever the equation names is added to the whole layer. Whether such a layer would form, or last at a process's temperature, isn't tested here.", "the_layer_alone_in_rev-vdW-DF2": {"copies_by_their_bonds": {"Si to 3 Ni and 2 Si": 5, "Si to 1 Ni": 4, "Si to 2 Ni": 3, "Si to 2 Ni and 1 Si": 2, "Si to 3 Ni and 3 Si": 1, "Si to 3 Ni": 1}, "contacts_of_bonding_length_between_copies": {"Si–Si": 23}}, "known_errors": ["Against 9 binding energies of H, O and small molecules on Ru, Rh and Ir, derived from measurements, the mean absolute error was 0.33 eV (29% of the mean size) in rev-vdW-DF2, 0.49 (43%) in r²SCAN+rVV10, 0.33 (29%) in optB88-vdW and 0.29 (25%) in RPBE. In rev-vdW-DF2, all of them were too strong. RPBE's error is mostly that of NH₃ and two alkanes, which it binds too weakly or not at all. In rev-vdW-DF2, 7 differences between them of over 0.2 eV (0.61 on average) were 25% off, and 100% had the right sign. So rev-vdW-DF2 missed our pass mark (0.2 eV and 25%, with differences under 50% off and 85% right in sign). Trends between faces are barely tested. No measured case had a halogen, a precursor or a large ligand, or was on Mo or a compound.", "In all 26 whole reactions that were checked against tabulated enthalpies (of metal halides, carbonyls and RuO₄), all four methods put the way from the gaseous precursor to the film too far uphill, by a mean 1.6 to 1.9 eV a molecule (47% to 57% of the mean size). Their spread doesn't show this error, and how it's shared among the steps is unknown.", "That check is of clean faces. Among spectators only two values were checked, water's binding among O on Ru and CO's barrier to burning among O on Rh (with 0.44 of a layer, against the measured 0.5), and the mean absolute error was 0.18 eV (20% of the mean size) in rev-vdW-DF2, 0.33 (37%) in r²SCAN+rVV10, 0.18 (21%) in optB88-vdW and 0.27 (30%) in RPBE. These are too few for a pass.", "A lower arrangement may exist. A fragment that is no step's reactant has seldom had such a start.", "Of 161 random states and tops on covered faces, a search twice as long from another seed found one lower by over 0.1 eV for 29 (18%), by 1.12 eV at most, and only a higher one for 25. It found one for 1 of the 2 that had none.", "In 14 random cases with no spin in the narrower cells, VASP's r²SCAN+rVV10 gave the saddles' heights over their two ends within 0.008 eV of this program's on average (1.0% of their mean size), and 0.04 eV at worst."], "search": "The learned potential PET-MAD relaxed 112 starts, and then 64 changes to the lowest. Another learned potential relaxed the lowest again, with more starts. DFT relaxed 5 of the proposed structures.", "reaction": "Ni(solid) + CH4(g) + H2O(g) → Ni(CO)* + 3 H2(g)", "its_energy_eV": {"covered": {"rev-vdW-DF2": 0.95, "r²SCAN+rVV10": 1.19, "optB88-vdW": 0.85, "RPBE": 1.14, "range": "0.34 eV, 33% of their mean size (0.34 eV without RPBE)", "signs": "agree"}, "clean": {"rev-vdW-DF2": 0.94, "r²SCAN+rVV10": 1.2, "optB88-vdW": 0.83, "RPBE": 1.11}}, "rise_from_the_clean_face_eV": {"rev-vdW-DF2": 0.02, "r²SCAN+rVV10": -0.01, "optB88-vdW": 0.02, "RPBE": 0.03, "range": "0.04 eV, of values near zero (0.03 eV without RPBE)", "signs": "too near zero to tell"}, "in_rev-vdW-DF2": {"bonded": "Ni to 4 Si", "bonded_on_the_clean_face": "Ni to 3 Ni and 3 Si", "bonds_to_the_slab_Å": {"Ni1–Si(l)": [2.18, 2.3, 2.34, 2.34]}, "own_bonds_Å": {"Ni1–C2": 1.78, "C2–O3": 1.15}, "bader_charge_e": -0.46, "bader_charges_e": {"Ni1": -0.27, "C2": 0.91, "O3": -1.11}, "work_function_eV": {"the_layer_alone": 4.84, "with_it": 4.96}, "wavenumbers_cm-1": "40 48 163 180 198 404 428 491 2012", "structure_Å": "Ni1 0.00 0.00 2.74; C2 -0.55 -0.58 4.33; O3 -0.92 -0.97 5.35; Si(l) 0.67 0.71 0.79; Si(l) -0.37 2.29 2.48; Si(l) -1.30 -1.37 1.43; Si(l) 2.31 -0.25 2.48"}, "run_times": ["a search for a fragment's layers with the learned potential PET-MAD (97 atoms): 3,870 s on 16 vCPUs (AMD EPYC).", "anneals by molecular dynamics, and relaxations with a learned potential, and not DFT (88 atoms): 92 s on one shared H100.", "relaxations with a learned potential, and not DFT, 2 runs (88 to 91 atoms): 1 to 23 s each on one shared H100.", "rev-vdW-DF2 relaxation of a slab in our DFT code, 10 runs (88 to 91 atoms): 44 to 512 s each on 16 vCPUs (AMD EPYC, Intel Xeon).", "rev-vdW-DF2 single point on a slab in our DFT code, with a search for lower electronic states, 4 runs (88 to 91 atoms): 24 to 1,283 s each on 16 vCPUs (AMD EPYC, Intel Xeon).", "a search for a fragment's poses with the learned potential PET-MAD (91 atoms): 622 s on 16 vCPUs (AMD EPYC).", "r²SCAN+rVV10 single point on a slab in our DFT code, with a search for lower electronic states, 2 runs (88 to 91 atoms): 176 to 180 s each on 16 vCPUs (AMD EPYC).", "optB88-vdW single point on a slab in our DFT code, with a search for lower electronic states, 2 runs (88 to 91 atoms): 46 to 124 s each on 16 vCPUs (AMD EPYC, Intel Xeon).", "RPBE single point on a slab in our DFT code, with a search for lower electronic states, 2 runs (88 to 91 atoms): 42 to 227 s each on 16 vCPUs (AMD EPYC, Intel Xeon).", "rev-vdW-DF2 force constants of an adsorbate by finite differences in our DFT code (91 atoms): 562 s on 16 vCPUs (Intel Xeon)."]}